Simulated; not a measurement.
{"formula": "Hf3Al3C5", "space_group": "P6_3/mmc", "property": "core-level shift in X-ray photoemission", "of": {"line": "Hf 4f", "reference": "hafnium, in space group 194"}, "method": {"name": "r²SCAN without spin–orbit coupling, with a core electron lifted to the Fermi level on one atom in a supercell of 198 atoms, and the valence electrons relaxed (ΔSCF). Our own script subtracts the reference crystal's result", "program": "VASP 6.6.1", "known_error": "In our tests on 43 lines of metals it missed the measured shifts by 0.3 eV on average, and Pd's and Pt's in intermetallics were about 0.6 too high."}, "notes": ["The sites of Hf are numbered as the structure lists them, and a value without a site is the mean over its atoms.", "A positive shift is a higher binding energy than the reference's. The initial-state part is from the level's depth in the ground state, and the screening part is positive where the hole is screened less well than in the reference. Satellites, vibrations and surfaces are left out.", "The level's depth is from the crystal's own cell, and the screening part from two runs of the supercell with the same settings, with the hole and without. There the hole's atom is a species of its own, and the others may have softer PAW files.", "The reference was calculated at its measured structure."], "structure": {"cell": {"a": 3.319, "c": 27.392}, "sites": [["Hf", "2a", 0, 0, 0], ["Hf", "4f", "1/3", "2/3", 0.5944], ["Al", "2b", 0, 0, 0.25], ["Al", "4f", "1/3", "2/3", 0.1765], ["C", "2c", "1/3", "2/3", 0.25], ["C", "4e", 0, 0, 0.151], ["C", "4f", "1/3", "2/3", 0.0497]], "relaxed_in": "r²SCAN", "starting_structure": "a calculated one from the Materials Project"}, "values": {"binding_energy_from_the_fermi_level_eV": 14.46, "binding_energy_shift_eV": 0.26, "initial_state_part_eV": -0.17, "screening_part_eV": 0.44, "binding_energy_from_the_fermi_level_by_site_eV": {"Hf1": 14.21, "Hf2": 14.59}, "binding_energy_shift_by_site_eV": {"Hf1": 0.01, "Hf2": 0.39}, "initial_state_part_by_site_eV": {"Hf1": -0.45, "Hf2": -0.04}, "screening_part_by_site_eV": {"Hf1": 0.45, "Hf2": 0.43}, "counted_from": "the Fermi level", "reference_counted_from": "the Fermi level"}, "ground_state": {"method": "r²SCAN", "program": "our DFT code", "energy_above_hull_meV_per_atom": 0, "magnetic_order": "none"}, "run_times": {"this_property": ["VASP, r²SCAN ground state with its core levels, 2 runs: 29 s (2 atoms, 5,733 k-points) and 3.0 min (22 atoms, 450 k-points) on 16 vCPUs.", "VASP, r²SCAN ΔSCF core-level binding energy from a ground state and a core-hole run, 3 runs: from 8.0 min (36 atoms, 48 k-points) to 7.8 h (198 atoms, 32 k-points) on 16 vCPUs, summing to 15 h.", "Together these used 244 vCPU-hours.", "Its runs, timed or not, include those on its reference."]}}